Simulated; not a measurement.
{"material": "amorphous SiO₂/largely crystalline HfO₂ with an oxide layer of 75% Be and 25% Li", "family": "dipole layers between amorphous silica and largely crystalline hafnia", "design": {"dopant": "Li", "codopant": "Be", "share": 75}, "added_cations_1e14_per_cm2": {"Be": 5.44, "Li": 1.81}, "method": "Learned potentials made this structure. NEP89 quenched the two films, and PET-MAD relaxed them, and then, with every mass set to 25 u, melted the middle of the stack at 5000 K, held it at 3200 K for 4.5 ps, cooled it to 1400 K in 9 ps and then to 100 K, and relaxed it. r²SCAN at 500 eV (PAW, Γ point, dipole correction) then relaxed it for up to 12 steps, towards 0.12 eV/Å. Atoms tagged 0 stayed where the potentials put them, and those tagged 2 moved as one body. The undoped stacks' and crystalline oxides' values were calculated beforehand in the DFT code, with the same PAW files. A threshold shift is the vacuum step of a blank, which is the same stack with a layer of HfO₂, less this stack's.", "check_against_measurements": "This method missed its check: for six elements, differences between mean shifts were 0.32 V off, where 0.25 was allowed and predicting no change gives 0.44. That supports a large change's direction, and not its size. The other quantities are unchecked. No measured shift was compared for Be. No measured shift was compared for Li.", "limits": "There is no silicon channel, gate metal or fixed charge, and the layer was put at the interface by hand. The potentials have no explicit long-range electrostatics. PET-MAD's energies favour large dipoles more than r²SCAN's do, so it probably exaggerates differences between layers. The slab's free faces can set its gap. The melt's height is fixed by an assumed volume for each oxide, which the added thickness mostly repeats.", "note": "This is one small glass. Its step scatters from glass to glass by 0.6 to 1.2 V, depending on the layer, so only the mean of many is a prediction. A state's shares are as the DFT code divides it among the atoms, and another division would give other shares.", "zero_of_the_shifts": "The blank only adds HfO₂ to HfO₂, which should shift nothing, yet its vacuum step lies 0.26 ± 0.05 V from that of the stack with no layer, for an unknown cause. So the zero of these shifts is unsure by about that much, and those from the blank were mostly more negative than the measured ones. This layer's mean shift is negative from the blank and positive from the stack with no layer, so the calculation doesn't show which way it moves a threshold.", "threshold_shift_of_all_cells_V": {"mean": -0.21, "standard_error": 0.079, "cells": 128, "mean_from_the_stack_with_no_layer": 0.055}, "r2SCAN": {"vacuum_step_hafnia_less_silica_eV": -0.984, "slab_gap_eV": 4.522, "highest_filled_state_shares": {"O": 0.95, "Si": 0.0, "Hf": 0.05, "Be": 0.0, "Li": 0.0}, "lowest_empty_state_shares": {"O": 0.39, "Si": 0.0, "Hf": 0.61, "Be": 0.0, "Li": 0.0}, "threshold_shift_V": 0.211, "largest_force_left_eV_per_angstrom": 0.112, "dopants": {"Be": {"effective_coordination_number": 3.12, "oxygen_bond_angstrom": 1.586, "share_of_its_oxygens_on_Si": 0.56, "share_of_its_oxygens_on_Hf": 0.61}, "Li": {"effective_coordination_number": 3.52, "oxygen_bond_angstrom": 2.041, "share_of_its_oxygens_on_Si": 0.75, "share_of_its_oxygens_on_Hf": 0.5}}, "Si_O_Si_bridges": 41, "oxygens_on_one_Si": 15, "O_O_bonds": 0}, "structure_from_the_learned_potentials": {"cell_angstrom": [10.5, 10.5, 28.0], "elements": "O O O O O O Si O O O O Si O Si O O O O O O Si Si O O O Si O O Si Si O O Si O O O Si Si O O O Si O Si O Si O O O O O Si Si Si O O Si Si O Si O Si O Si O O O Si O O O Si O O O Hf O O O Hf Hf Hf O O O Hf Hf O O O O O O O O O O O Hf O O Hf O Hf O Hf O O Hf Hf O O Hf O O Hf Hf Hf O O O O O Hf Hf Hf O O O O O O Hf O O O Hf Hf O O Hf Hf O O O Be O O O Be Li Be O Be Be O Be Li O", "tags": "100011010110110101000100011010111101001101001011100110001101101100100010121122221211212212122221111112212112212121122112222121111212211211122212111111111111111", "positions_angstrom": [[0.792, 1.856, 16.406], [0.661, 9.747, 8.468], [6.392, 0.08, 6.203], [7.056, 6.276, 8.093], [9.079, 0.973, 11.998], [6.486, 4.67, 10.078], [3.548, 4.322, 8.714], [1.604, 7.43, 13.352], [1.014, 5.761, 5.845], [1.947, 8.624, 10.532], [8.854, 3.051, 16.298], [2.032, 4.522, 6.144], [0.221, 6.918, 11.174], [7.204, 9.779, 10.071], [0.21, 8.219, 6.35], [8.617, 2.312, 9.815], [8.786, 9.761, 7.192], [3.922, 5.374, 9.897], [6.623, 9.384, 8.617], [3.448, 2.837, 9.362], [7.683, 5.137, 9.024], [6.678, 7.635, 12.22], [4.848, 4.446, 7.745], [6.923, 8.059, 6.267], [3.56, 4.6, 5.492], [10.434, 5.964, 9.791], [8.111, 7.053, 12.533], [0.083, 6.417, 8.256], [1.676, 9.978, 9.692], [8.781, 2.547, 8.217], [8.846, 9.762, 10.07], [0.626, 4.45, 15.349], [2.044, 8.784, 14.287], [5.582, 6.476, 11.862], [0.452, 0.403, 6.089], [0.804, 4.702, 10.234], [10.4, 6.648, 6.646], [6.131, 1.59, 6.77], [7.154, 4.487, 15.024], [5.926, 9.072, 15.885], [1.228, 3.154, 5.695], [0.347, 4.155, 13.773], [7.602, 1.926, 7.329], [0.953, 1.858, 6.656], [1.71, 4.149, 12.8], [5.069, 4.354, 6.138], [8.824, 5.767, 10.039], [6.599, 8.635, 10.974], [7.475, 2.834, 12.36], [2.431, 1.623, 7.265], [10.278, 2.245, 7.71], [1.218, 8.335, 12.0], [7.913, 1.813, 11.204], [3.51, 1.493, 8.458], [5.62, 2.829, 5.818], [5.017, 1.381, 7.924], [9.856, 10.31, 11.231], [4.263, 1.811, 14.568], [8.871, 6.285, 6.16], [5.153, 5.146, 10.998], [0.783, 0.455, 10.678], [7.275, 6.494, 6.501], [4.502, 4.135, 12.063], [6.252, 9.879, 14.502], [2.263, 4.556, 7.756], [8.531, 4.134, 8.085], [6.779, 0.747, 10.672], [10.399, 9.663, 7.022], [6.222, 5.468, 5.746], [3.064, 0.186, 9.267], [10.276, 9.112, 12.196], [7.186, 9.444, 7.082], [0.311, 3.613, 18.341], [4.047, 10.027, 22.496], [2.326, 10.161, 17.469], [9.229, 7.544, 18.417], [9.283, 2.38, 20.494], [7.543, 7.587, 22.45], [7.549, 10.03, 22.498], [5.794, 3.628, 22.078], [5.882, 2.268, 18.391], [7.546, 0.97, 20.973], [7.665, 3.554, 18.483], [7.58, 1.083, 18.939], [4.044, 2.334, 22.445], [0.379, 10.366, 16.759], [4.049, 6.214, 20.972], [9.296, 10.35, 20.684], [3.582, 1.634, 16.049], [4.044, 4.777, 22.504], [4.287, 8.908, 18.172], [2.289, 2.374, 20.493], [0.549, 4.774, 22.508], [9.291, 7.628, 20.493], [5.798, 10.351, 20.681], [5.984, 6.447, 16.848], [4.832, 0.268, 14.377], [7.385, 0.539, 14.415], [2.12, 2.17, 18.087], [0.307, 8.755, 18.025], [9.948, 2.801, 14.036], [5.799, 8.879, 22.07], [5.792, 2.378, 20.49], [4.094, 5.373, 16.984], [7.544, 4.779, 22.508], [9.259, 2.229, 18.239], [10.068, 5.147, 12.762], [0.539, 2.332, 22.449], [9.293, 3.629, 22.083], [5.942, 7.749, 18.352], [5.798, 5.098, 20.688], [3.984, 1.524, 18.784], [7.546, 6.217, 20.978], [4.122, 6.475, 18.823], [4.436, 5.29, 15.048], [2.3, 8.876, 22.071], [0.55, 6.211, 20.976], [7.751, 2.56, 14.326], [9.314, 6.031, 17.004], [2.305, 7.623, 20.486], [7.539, 2.336, 22.451], [4.053, 7.585, 22.444], [9.297, 5.102, 20.696], [2.334, 8.085, 18.363], [4.046, 0.965, 20.971], [0.808, 5.21, 17.286], [0.586, 6.465, 18.898], [7.525, 6.364, 18.869], [2.621, 4.059, 17.492], [0.554, 7.582, 22.443], [0.774, 9.342, 15.14], [2.298, 5.096, 20.686], [9.297, 8.881, 22.076], [8.976, 0.439, 17.054], [0.499, 1.084, 18.844], [0.547, 10.023, 22.502], [7.502, 4.917, 17.023], [4.249, 10.208, 16.562], [5.485, 3.92, 17.323], [2.294, 10.348, 20.682], [0.545, 0.964, 20.975], [2.295, 3.628, 22.078], [3.344, 8.725, 15.242], [5.799, 7.627, 20.486], [6.045, 0.696, 17.153], [7.546, 10.498, 17.686], [2.169, 9.636, 12.878], [3.224, 2.21, 13.419], [6.186, 8.596, 13.476], [5.601, 4.359, 14.731], [2.124, 0.928, 12.513], [9.376, 6.414, 12.135], [5.573, 2.773, 14.545], [3.244, 3.611, 12.722], [0.882, 4.971, 11.722], [7.65, 8.897, 18.143], [10.322, 2.869, 15.649], [5.012, 7.466, 14.942], [2.307, 6.663, 16.94]]}, "structure_after_r2SCAN": {"cell_angstrom": [10.5, 10.5, 28.0], "elements": "O O O O O O Si O O O O Si O Si O O O O O O Si Si O O O Si O O Si Si O O Si O O O Si Si O O O Si O Si O Si O O O O O Si Si Si O O Si Si O Si O Si O Si O O O Si O O O Si O O O Hf O O O Hf Hf Hf O O O Hf Hf O O O O O O O O O O O Hf O O Hf O Hf O Hf O O Hf Hf O O Hf O O Hf Hf Hf O O O O O Hf Hf Hf O O O O O O Hf O O O Hf Hf O O Hf Hf O O O Be O O O Be Li Be O Be Be O Be Li O", "tags": "100011010110110101000100011010111101001101001011100110001101101100100010121122221211212212122221111112212112212121122112222121111212211211122212111111111111111", "positions_angstrom": [[0.841, 1.366, 16.201], [0.661, 9.747, 8.468], [6.392, 0.08, 6.203], [7.056, 6.276, 8.093], [9.102, 0.817, 11.96], [6.497, 4.568, 10.014], [3.548, 4.322, 8.714], [1.67, 7.085, 13.146], [1.014, 5.761, 5.845], [1.95, 8.495, 10.418], [8.943, 2.582, 16.105], [2.032, 4.522, 6.144], [0.197, 6.833, 11.104], [7.295, 9.572, 10.066], [0.21, 8.219, 6.35], [8.586, 2.196, 9.788], [8.786, 9.761, 7.192], [3.931, 5.328, 9.929], [6.623, 9.384, 8.617], [3.448, 2.837, 9.362], [7.683, 5.137, 9.024], [6.825, 7.324, 12.154], [4.848, 4.446, 7.745], [6.923, 8.059, 6.267], [3.56, 4.6, 5.492], [10.451, 5.888, 9.757], [8.206, 6.689, 12.588], [0.083, 6.417, 8.256], [1.708, 9.904, 9.67], [8.781, 2.547, 8.217], [8.933, 9.632, 10.034], [0.732, 4.004, 15.171], [2.141, 8.357, 14.144], [5.645, 6.234, 11.876], [0.452, 0.403, 6.089], [0.839, 4.597, 10.077], [10.4, 6.648, 6.646], [6.131, 1.59, 6.77], [7.203, 4.079, 14.888], [5.994, 8.608, 15.755], [1.228, 3.154, 5.695], [0.432, 3.745, 13.602], [7.602, 1.926, 7.329], [0.953, 1.858, 6.656], [1.772, 3.654, 12.597], [5.069, 4.354, 6.138], [8.845, 5.682, 10.046], [6.863, 8.259, 10.845], [7.473, 2.645, 12.307], [2.431, 1.623, 7.265], [10.278, 2.245, 7.71], [1.232, 8.1, 11.882], [7.919, 1.627, 11.162], [3.51, 1.493, 8.458], [5.62, 2.829, 5.818], [5.017, 1.381, 7.924], [9.913, 10.158, 11.23], [4.334, 1.386, 14.46], [8.871, 6.285, 6.16], [5.18, 4.96, 10.973], [0.848, 0.335, 10.728], [7.275, 6.494, 6.501], [4.569, 3.856, 11.959], [6.337, 9.5, 14.425], [2.263, 4.556, 7.756], [8.531, 4.134, 8.085], [6.816, 0.49, 10.731], [10.399, 9.663, 7.022], [6.222, 5.468, 5.746], [3.064, 0.186, 9.267], [10.341, 8.965, 12.188], [7.186, 9.444, 7.082], [0.38, 3.099, 18.165], [4.111, 9.496, 22.3], [2.381, 9.682, 17.292], [9.297, 7.047, 18.232], [9.348, 1.85, 20.299], [7.607, 7.056, 22.255], [7.613, 9.499, 22.303], [5.858, 3.098, 21.883], [5.949, 1.781, 18.209], [7.61, 0.439, 20.778], [7.732, 3.044, 18.288], [7.643, 0.572, 18.753], [4.109, 1.804, 22.25], [0.434, 9.872, 16.6], [4.114, 5.684, 20.777], [9.36, 9.82, 20.489], [3.611, 1.19, 15.918], [4.108, 4.247, 22.308], [4.336, 8.411, 18.01], [2.354, 1.844, 20.297], [0.614, 4.243, 22.312], [9.355, 7.098, 20.297], [5.862, 9.821, 20.485], [6.026, 5.977, 16.66], [4.899, -0.154, 14.293], [7.462, 0.158, 14.307], [2.197, 1.667, 17.88], [0.368, 8.251, 17.849], [10.029, 2.405, 13.848], [5.863, 8.349, 21.875], [5.856, 1.847, 20.294], [4.141, 4.883, 16.802], [7.608, 4.248, 22.312], [9.329, 1.724, 18.053], [10.213, 4.799, 12.589], [0.604, 1.801, 22.253], [9.357, 3.098, 21.887], [5.999, 7.27, 18.16], [5.862, 4.568, 20.493], [4.057, 0.993, 18.585], [7.61, 5.687, 20.782], [4.18, 5.971, 18.634], [4.477, 4.812, 14.866], [2.364, 8.346, 21.875], [0.614, 5.681, 20.78], [7.824, 2.17, 14.228], [9.38, 5.532, 16.835], [2.37, 7.093, 20.29], [7.603, 1.805, 22.255], [4.117, 7.054, 22.248], [9.362, 4.571, 20.5], [2.395, 7.574, 18.181], [4.11, 0.435, 20.775], [0.866, 4.704, 17.12], [0.648, 5.96, 18.715], [7.578, 5.857, 18.669], [2.68, 3.56, 17.314], [0.619, 7.052, 22.247], [0.848, 8.834, 15.007], [2.362, 4.566, 20.49], [9.361, 8.35, 21.88], [9.031, -0.057, 16.871], [0.563, 0.567, 18.641], [0.612, 9.493, 22.306], [7.549, 4.465, 16.885], [4.297, 9.75, 16.432], [5.536, 3.45, 17.182], [2.358, 9.818, 20.486], [0.609, 0.433, 20.78], [2.36, 3.097, 21.883], [3.437, 8.255, 15.094], [5.863, 7.096, 20.29], [6.118, 0.228, 16.966], [7.618, 10.001, 17.509], [2.259, 9.312, 12.809], [3.352, 1.817, 13.276], [6.284, 8.31, 13.329], [5.665, 3.918, 14.563], [2.149, 0.605, 12.446], [9.47, 6.12, 12.086], [5.649, 2.332, 14.458], [3.35, 3.217, 12.591], [0.952, 4.485, 11.552], [7.721, 8.397, 17.97], [10.403, 2.399, 15.453], [5.081, 7.019, 14.75], [2.359, 6.166, 16.757]]}, "run_times": ["melt and quench of 2 cells with the learned potential PET-MAD, 64 runs (159 atoms): 2,230 to 5,603 s each on 4 vCPUs (AMD EPYC, Intel Xeon).", "r²SCAN relaxation, 128 runs (159 atoms): 107 to 1,411 s each on 16 vCPUs (AMD EPYC, Intel Xeon).", "HSE06 single point, 4 runs (159 atoms): 487 to 757 s each on 16 vCPUs (AMD EPYC, Intel Xeon)."]}